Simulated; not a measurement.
{"series": "Loss of OH from Ge(OH)3Z as a radical, in the gas", "what_changes": "the ligand Z, which stays", "about": "These values are gathered from the members' own records, and the series may have further members that aren't given here. A pair of members is compared in the methods that have both. The methods disagree on it if two put it in opposite orders, each by more than any stated margin, and it's otherwise too close to tell if one is within that margin. Signs are counted likewise. A percentage is null where the mean size is within the margin. Agreement between methods doesn't show that they're right.", "quantities": [{"quantity": "the reaction's enthalpy at 298 K, in kJ/mol", "methods_and_checks": ["Single points, in Gaussian bases, on PBE0-D3(BJ) structures, with shared vibrational and spin–orbit terms. CCSD(T) is in a triple-zeta basis, with MP2's correction to quadruple zeta. A member may never have been made. The check that follows covers only the members that are marked as within it. On 36 measured main-group bond enthalpies (nearly all to H, halogens or alkyls, and none of them to Ga or In), ωB97M-V is off by a mean of 10 kJ/mol (3.1%), and passes the marks that were set beforehand."], "members": [{"member": "GeMe(OH)3 (Z = Me)", "ωB97M-V": 442.2, "PBE0-D3(BJ)": 430.3, "r²SCAN-D4": 426.2, "ωB97M(2)": 452.3, "CCSD(T)": 453.5}, {"member": "GeF(OH)3 (Z = F)", "ωB97M-V": 429.1, "PBE0-D3(BJ)": 418.5, "r²SCAN-D4": 413.6, "ωB97M(2)": 440.4, "CCSD(T)": 446.4}, {"member": "GeCl(OH)3 (Z = Cl)", "ωB97M-V": 420.2, "PBE0-D3(BJ)": 408.5, "r²SCAN-D4": 404.0, "ωB97M(2)": 432.1, "CCSD(T)": 435.2}, {"member": "Ge(NMe2)(OH)3 (Z = NMe2, dimethylamido)", "ωB97M-V": 427.4, "PBE0-D3(BJ)": 411.3, "r²SCAN-D4": 402.0, "ωB97M(2)": 437.0, "CCSD(T)": 440.3}, {"member": "Ge(OH)4 (Z = OH, hydroxo)", "ωB97M-V": 434.2, "PBE0-D3(BJ)": 422.8, "r²SCAN-D4": 417.8, "ωB97M(2)": 445.3, "CCSD(T)": 450.0}], "agreement": {"margin": 4.0, "all methods": {"on_each_member's_sign": {"agree": 5, "disagree": 0}, "on_each_pair's_order": {"agree": 6, "disagree": 0, "too_close_to_tell": 4}}, "PBE0-D3(BJ) against ωB97M-V": {"on_each_member's_sign": {"agree": 5, "disagree": 0}, "on_each_pair's_order": {"agree": 8, "disagree": 0, "too_close_to_tell": 2}, "mean_difference": -12.3, "mean_absolute_difference_as_percent_of_the_mean_size": 2.9, "mean_absolute_difference_in_changes_between_members_as_percent_of_their_mean_size": 22.6}, "r²SCAN-D4 against ωB97M-V": {"on_each_member's_sign": {"agree": 5, "disagree": 0}, "on_each_pair's_order": {"agree": 8, "disagree": 0, "too_close_to_tell": 2}, "mean_difference": -17.9, "mean_absolute_difference_as_percent_of_the_mean_size": 4.2, "mean_absolute_difference_in_changes_between_members_as_percent_of_their_mean_size": 39.8}, "ωB97M(2) against ωB97M-V": {"on_each_member's_sign": {"agree": 5, "disagree": 0}, "on_each_pair's_order": {"agree": 9, "disagree": 0, "too_close_to_tell": 1}, "mean_difference": 10.8, "mean_absolute_difference_as_percent_of_the_mean_size": 2.5, "mean_absolute_difference_in_changes_between_members_as_percent_of_their_mean_size": 11.4}, "CCSD(T) against ωB97M-V": {"on_each_member's_sign": {"agree": 5, "disagree": 0}, "on_each_pair's_order": {"agree": 7, "disagree": 0, "too_close_to_tell": 3}, "mean_difference": 14.5, "mean_absolute_difference_as_percent_of_the_mean_size": 3.4, "mean_absolute_difference_in_changes_between_members_as_percent_of_their_mean_size": 29.3}}}, {"quantity": "the length of the bond that breaks, in Å", "methods_and_checks": ["Relaxed in PBE0-D3(BJ), in the DFT code. On 33 measured gas-phase bond lengths, PBE0-D3(BJ) is off by a mean of 0.009 Å (0.5%), and passes the marks that were set beforehand."], "members": [{"member": "GeMe(OH)3 (Z = Me)", "PBE0-D3(BJ)": 1.769}, {"member": "GeF(OH)3 (Z = F)", "PBE0-D3(BJ)": 1.74}, {"member": "GeCl(OH)3 (Z = Cl)", "PBE0-D3(BJ)": 1.742}, {"member": "Ge(NMe2)(OH)3 (Z = NMe2, dimethylamido)", "PBE0-D3(BJ)": 1.765}, {"member": "Ge(OH)4 (Z = OH, hydroxo)", "PBE0-D3(BJ)": 1.75}]}]}